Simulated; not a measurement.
{"subject": "A step of wet etching: the In–O bond of In(OH)₂(H₂O)–OSn(OH)₃, attacked in water by H₂O₂, keeping its O–O bond, with 3 further water molecules", "context": "The cluster is a free molecule that stands for one site of an oxide of In, Ga, Zn or Sn, such as IGZO or ITO, with no lattice to hold it. A metal starts with at most four neighbours here, fewer than it has in many solids, and so may react far more easily than its film. Its levels include its uptake of water, which is taken to be fast, so they aren't like for like with a nonmetal's. It can take up only the case's own few waters, which it shares with any second metal, so it may still have too few. The etchant is met in peroxide baths. Clusters and etchants are crossed systematically, so this needn't be a workable etch, and one step's rate isn't a film's etch rate.", "cluster_smiles": "[OH][Sn]([OH])([OH])[O:2][In:1]([OH])([OH])<-[OH2]", "etchant_smiles": "[OH:3]O", "numbered_atoms": "1 is the centre, 2 leaves it, and 3 or an atom like it attacks. Protons on N, O, S and halogens are free to move, so the names are of the starting forms.", "total_charge": 0, "method": {"search": "A learned potential (OrbMol-v2), with a correction for the solvent that we fitted to DFT, searched at random for the complexes, intermediates and saddles, with protons passing directly or by way of the other molecules. It kept only paths on which the named etchant breaks the named bond, though a water may bind the centre too, and which leave the cluster's other bonds whole. So an attack by another of the molecules, on another bond or on a capping group may be faster. It also left out structures with a further bridge to a metal, which can be much lower. Most of that search ran on a quicker network that we taught to copy the potential, which then refined the lowest. A second search tried more of the waters on each metal, and other ways of sharing them and their protons, at the minima and saddles of the likelier paths, and a third did so again at those that then seemed to decide the barrier. DFT converged those that seemed clearly lower, and ωB97M-V chose among them. B3LYP-D4 binds each of a metal's ligands about 10 kJ/mol more weakly than ωB97M-V. That, and its liking for H₃O⁺, were then allowed for in choosing those forms, the paths and the side wells. All structures are closed shells, so no path by way of radicals, or of the solid's own electrons and holes, was searched.", "structures_and_vibrations": "B3LYP-D4 in PySCF, in a C-PCM continuum of water with SMD's radii (but at least 2 Å for metals), then converged the lowest candidates, followed each saddle downhill to both its ends by relaxations in short steps, and gave the vibrations, by differences of its forces. Its basis is def2-SVP on H to F, and def2-TZVP on heavier atoms without the main groups' f functions, with diffuse functions on N, chalcogens and halogens. Every structure, vibration and energy here is from DFT or beyond. ", "energies": "Final energies are single points by PySCF, in the def2-TZVPD basis with density fitting, in SMD's continuum of water at 25 °C, with SMD18's radii for Br and I and at least 2 Å for each metal. Elements past Kr have def2's scalar-relativistic core potentials, and there is no other relativity, no spin–orbit coupling and no counterpoise correction. The second continuum is C-PCM, with 1.2 times the van der Waals radii (1.32 Å for H, and at least 2.4 Å for metals) and no surface tensions. The values in a vacuum are on the same structures. There most ions with two or more negative charges don't bind their last electrons, which only the basis holds in. CCSD(T) is a composite estimate of its basis limit in a vacuum, with ωB97M-V's solvation energy added: Hartree–Fock in quadruple zeta, MP2's correlation extrapolated from triple and quadruple zeta (both by PySCF), and Psi4's DLPNO-CCSD(T) less its local MP2 in triple zeta, with its normal cut-offs, but for a tight one on pairs and looser ones on triples. The bases are jun-cc-pV(n+d)Z for H, B to F and Al to Cl, cc-pwCVnZ for the d block, and aug-cc-pwCVnZ less its highest diffuse shell for the heavier p block, with core potentials from Cu on. The d block's outer cores and the heavier p block's d shells are correlated, and other cores are frozen. On 14 small reactions of ours, the local approximation was 0.014 eV (0.6% of their mean size) from canonical CCSD(T) on average, and at most 0.04 eV (3%), and bound every complex a little too weakly.", "charges_and_bond_orders": "Charges, Wiberg's bond orders (both in intrinsic atomic orbitals) and frontier levels are ωB97M-V's in SMD. Atoms are numbered by their lines in that point's own structure, and angles are in degrees.", "free_energies": "A free energy adds to each method's energy the zero-point and thermal terms of a rigid rotor and harmonic oscillator, with Grimme's free-rotor entropy for soft modes, at 1 mol/L. Each state is the lowest arrangement that was found for it, with no symmetry number or entropy of conformers, so values are for one bond. Changes of conformer and of hydrogen bonds, the moves of protons away from an intermediate's centre or within the reactants' and products' complexes, and a metal's uptake of water are all taken to be fast.", "barriers_and_rates": "The barrier is the largest rise in free energy along the path, from the separate reactants, their complex, or any intermediate that is reached before that rise's top. B3LYP-D4, with estimated thermal terms, judges which minima off the path are so reached. But where such a minimum seemed deep enough to raise the barrier, and its way in lay within about 30 kJ/mol of that top, ωB97M-V at 25 °C settles it for all methods. Every method's barrier is along the path that is lowest by ωB97M-V, which needn't be its own lowest. Rates are Eyring's, with no tunnelling or recrossing. The continuum is that of pure water at 25 °C at every temperature, which is a rough stand-in for a hot or concentrated bath, and its own entropy is counted in the energy. Bringing molecules together costs a gas's entropy here, so a barrier from the separate reactants probably grows too fast with temperature, by roughly 15 kJ/mol in 100 K, and these rates give no reliable activation energy."}, "known_errors": "These calculations missed their check against measurements, in every method. On 31 measured rates of molecules in water, ωB97M-V's barriers are 13 kJ/mol (17%) off on average, which is over a hundredfold in rate. It orders 49 of 53 clearly different pairs of molecules' rates rightly, but its differences are about as far off as the measured ones are large. Against 19 etch rates of Si, Ge and their compounds, each taken as one site's barrier, it's 27 kJ/mol (30%) off, and orders only 16 of 21 clear pairs rightly, so it doesn't predict selectivities. Its 22 activation energies are 30 kJ/mol (51%) too low on average. No molecule tested an oxidation, fluoride's attack on Si, or any bond of Si or Ge but Si–O, and nothing tested HfO₂, ZrO₂, a low-k film or any III–V compound but AlN. For metals, ωB97M-V's barriers are 15 kJ/mol (29%) too low on average for eight exchanges on dissolved Al and Ga. Against nine etch rates of metals' oxides they are 44 (54%) too low, and order only 8 of 14 clear pairs rightly. In our own tests, three new searches in place of the one, with an earlier and less thorough way of following them up, moved 102 barriers by 4 kJ/mol (6%) on average, 13 of them by over 10, and by at most 26. Converging and vibrating the structures again in a triple-zeta basis on every atom moved 21 smaller cases' barriers by 1.2 kJ/mol (1.4%) on average, and by at most 4. The forces leave out the grid's response. Adding it, on a finer grid, moved 34 structures' free energies by 0.3 kJ/mol on average (0.4% of a typical barrier), and by at most 3.", "separate_reactants": {"about": "The zero of every level is the cluster alone at 1 mol/L, and the etchant together with its waters at 1 mol/L, each in the continuum. Its metal has taken up no more water there, so the other levels include any that it then binds.", "cluster": {"centre": "In2", "centre's_charge": 1.65, "centre's_neighbours": [{"atoms": "In2–O5", "group": "O(Sn), which leaves", "length_ang": 2.065, "bond_order": 0.54, "charge": -1.06, "hydrogen_bonds_accepted": 0}, {"atoms": "In2–O1", "group": "OH", "length_ang": 2.043, "bond_order": 0.62, "charge": -0.99, "hydrogen_bonds_accepted": 0, "angle_from_the_leaving_atom": 113}, {"atoms": "In2–O3", "group": "OH", "length_ang": 2.045, "bond_order": 0.61, "charge": -0.99, "hydrogen_bonds_accepted": 0, "angle_from_the_leaving_atom": 114}, {"atoms": "In2–O4", "group": "OH₂", "length_ang": 2.231, "bond_order": 0.3, "charge": -0.74, "hydrogen_bonds_accepted": 0, "angle_from_the_leaving_atom": 101}], "highest_filled_eV": -10.721, "lowest_empty_eV": -0.364}, "etchant_with_its_waters": {"molecules": "H₂O₂ + 3 H₂O", "highest_filled_eV": -10.452}}, "mechanism": "binding first: the metal takes a new group, beside its waters or in place of one, and the bond breaks afterwards", "lowest_path_found": [{"point": "the reactants' complex", "molecules": "InSnH₁₃O₁₀ + H₂O₂", "free_energy_at_25_C_kJ_per_mol": {"ωB97M-V": -92.9, "PBE0-D3(BJ)": -80.7, "r²SCAN-D4": -106.8, "LC-ωPBE-D3(BJ)": -88.2, "ωB97M-V in C-PCM": -102.4}, "energy_without_thermal_terms_by_ωB97M-V_kJ_per_mol": -173.5, "centre": "In6", "centre's_charge": 1.64, "centre's_neighbours": [{"atoms": "In6–O5", "group": "OH(Sn), which leaves", "length_ang": 2.131, "bond_order": 0.39, "charge": -0.88, "hydrogen_bonds_accepted": 0}, {"atoms": "In6–O7", "group": "OH₂", "length_ang": 2.281, "bond_order": 0.28, "charge": -0.74, "hydrogen_bonds_accepted": 0, "angle_from_the_leaving_atom": 84}, {"atoms": "In6–O8", "group": "OH", "length_ang": 2.088, "bond_order": 0.47, "charge": -0.88, "hydrogen_bonds_accepted": 2, "angle_from_the_leaving_atom": 98}, {"atoms": "In6–O9", "group": "OH", "length_ang": 2.039, "bond_order": 0.64, "charge": -0.97, "hydrogen_bonds_accepted": 0, "angle_from_the_leaving_atom": 130}, {"atoms": "In6–O13", "group": "OH₂", "length_ang": 2.256, "bond_order": 0.3, "charge": -0.75, "hydrogen_bonds_accepted": 0, "angle_from_the_leaving_atom": 85}]}, {"point": "saddle 1", "what": "Between the two ends of its descents, In6–O10 forms.", "unstable_mode_per_cm": "79i", "that_mode_mostly_changes": ["In6–O10"], "free_energy_at_25_C_kJ_per_mol": {"ωB97M-V": -68.2, "PBE0-D3(BJ)": -49.4, "r²SCAN-D4": -80.4, "LC-ωPBE-D3(BJ)": -58.9, "ωB97M-V in C-PCM": -74.3}, "energy_without_thermal_terms_by_ωB97M-V_kJ_per_mol": -145.4, "centre": "In6", "centre's_charge": 1.6, "centre's_neighbours": [{"atoms": "In6–O5", "group": "OH(Sn), which leaves", "length_ang": 2.171, "bond_order": 0.36, "charge": -0.87, "hydrogen_bonds_accepted": 0}, {"atoms": "In6–O7", "group": "OH₂", "length_ang": 2.295, "bond_order": 0.26, "charge": -0.71, "hydrogen_bonds_accepted": 0, "angle_from_the_leaving_atom": 152}, {"atoms": "In6–O8", "group": "OH₂", "length_ang": 2.222, "bond_order": 0.31, "charge": -0.73, "hydrogen_bonds_accepted": 0, "angle_from_the_leaving_atom": 83}, {"atoms": "In6–O9", "group": "OH", "length_ang": 2.053, "bond_order": 0.61, "charge": -0.99, "hydrogen_bonds_accepted": 0, "angle_from_the_leaving_atom": 107}, {"atoms": "In6–O10", "group": "OH(O)", "length_ang": 2.906, "bond_order": 0.09, "charge": -0.43, "hydrogen_bonds_accepted": 0, "angle_from_the_leaving_atom": 86}, {"atoms": "In6–O13", "group": "OH", "length_ang": 2.096, "bond_order": 0.5, "charge": -0.93, "hydrogen_bonds_accepted": 1, "angle_from_the_leaving_atom": 93}]}, {"point": "intermediate 1", "what": "an intermediate with the bond whole, and a new group other than water on the metal", "molecules": "InSnH₁₅O₁₂", "free_energy_at_25_C_kJ_per_mol": {"ωB97M-V": -90.6, "PBE0-D3(BJ)": -71.5, "r²SCAN-D4": -106.0, "LC-ωPBE-D3(BJ)": -83.1, "ωB97M-V in C-PCM": -101.9}, "energy_without_thermal_terms_by_ωB97M-V_kJ_per_mol": -157.9, "centre": "In6", "centre's_charge": 1.59, "centre's_neighbours": [{"atoms": "In6–O5", "group": "OH(Sn), which leaves", "length_ang": 2.17, "bond_order": 0.37, "charge": -0.88, "hydrogen_bonds_accepted": 0}, {"atoms": "In6–O8", "group": "OH", "length_ang": 2.091, "bond_order": 0.51, "charge": -0.95, "hydrogen_bonds_accepted": 1, "angle_from_the_leaving_atom": 98}, {"atoms": "In6–O9", "group": "OH", "length_ang": 2.086, "bond_order": 0.49, "charge": -0.91, "hydrogen_bonds_accepted": 1, "angle_from_the_leaving_atom": 90}, {"atoms": "In6–O11", "group": "OH(O)", "length_ang": 2.34, "bond_order": 0.25, "charge": -0.43, "hydrogen_bonds_accepted": 0, "angle_from_the_leaving_atom": 93}, {"atoms": "In6–O12", "group": "OH₂", "length_ang": 2.281, "bond_order": 0.26, "charge": -0.71, "hydrogen_bonds_accepted": 0, "angle_from_the_leaving_atom": 90}, {"atoms": "In6–O13", "group": "OH₂", "length_ang": 2.31, "bond_order": 0.26, "charge": -0.71, "hydrogen_bonds_accepted": 0, "angle_from_the_leaving_atom": 177}]}, {"point": "saddle 2", "what": "Between the two ends of its descents, In6–O5 breaks.", "unstable_mode_per_cm": "48i", "that_mode_mostly_changes": ["O5–In6"], "free_energy_at_25_C_kJ_per_mol": {"ωB97M-V": -40.7, "PBE0-D3(BJ)": -28.0, "r²SCAN-D4": -59.0, "LC-ωPBE-D3(BJ)": -35.8, "ωB97M-V in C-PCM": -52.7}, "energy_without_thermal_terms_by_ωB97M-V_kJ_per_mol": -116.3, "centre": "In6", "centre's_charge": 1.61, "centre's_neighbours": [{"atoms": "In6–O5", "group": "OH(Sn), which leaves", "length_ang": 3.032, "bond_order": 0.07, "charge": -0.88, "hydrogen_bonds_accepted": 1}, {"atoms": "In6–O7", "group": "OH", "length_ang": 2.05, "bond_order": 0.62, "charge": -0.99, "hydrogen_bonds_accepted": 0, "angle_from_the_leaving_atom": 168}, {"atoms": "In6–O8", "group": "OH₂", "length_ang": 2.224, "bond_order": 0.3, "charge": -0.75, "hydrogen_bonds_accepted": 0, "angle_from_the_leaving_atom": 55}, {"atoms": "In6–O11", "group": "OH(O)", "length_ang": 2.295, "bond_order": 0.28, "charge": -0.42, "hydrogen_bonds_accepted": 0, "angle_from_the_leaving_atom": 80}, {"atoms": "In6–O12", "group": "OH", "length_ang": 2.091, "bond_order": 0.51, "charge": -0.94, "hydrogen_bonds_accepted": 1, "angle_from_the_leaving_atom": 76}, {"atoms": "In6–O13", "group": "OH₂", "length_ang": 2.192, "bond_order": 0.34, "charge": -0.75, "hydrogen_bonds_accepted": 0, "angle_from_the_leaving_atom": 83}]}, {"point": "the products' complex", "molecules": "SnH₈O₆ + InH₇O₆", "free_energy_at_25_C_kJ_per_mol": {"ωB97M-V": -58.3, "PBE0-D3(BJ)": -46.6, "r²SCAN-D4": -76.3, "LC-ωPBE-D3(BJ)": -53.5, "ωB97M-V in C-PCM": -60.2}, "energy_without_thermal_terms_by_ωB97M-V_kJ_per_mol": -127.6, "centre": "In6", "centre's_charge": 1.61, "centre's_neighbours": [{"atoms": "In6–O5", "group": "OH₂(Sn), which leaves", "length_ang": 3.71, "bond_order": 0, "charge": -0.73, "hydrogen_bonds_accepted": 0}, {"atoms": "In6–O7", "group": "OH", "length_ang": 2.084, "bond_order": 0.49, "charge": -0.91, "hydrogen_bonds_accepted": 1}, {"atoms": "In6–O8", "group": "OH", "length_ang": 2.046, "bond_order": 0.63, "charge": -0.98, "hydrogen_bonds_accepted": 0}, {"atoms": "In6–O9", "group": "OH₂", "length_ang": 2.325, "bond_order": 0.25, "charge": -0.72, "hydrogen_bonds_accepted": 0}, {"atoms": "In6–O11", "group": "O(O)", "length_ang": 2.129, "bond_order": 0.43, "charge": -0.56, "hydrogen_bonds_accepted": 1}, {"atoms": "In6–O13", "group": "OH₂", "length_ang": 2.253, "bond_order": 0.3, "charge": -0.74, "hydrogen_bonds_accepted": 0}]}], "barrier": {"at_25_C_kJ_per_mol": {"ωB97M-V": 52.2, "PBE0-D3(BJ)": 52.7, "r²SCAN-D4": 48.2, "LC-ωPBE-D3(BJ)": 52.4, "ωB97M-V in C-PCM": 49.8}, "range_over_the_methods_kJ_per_mol": 4.5, "that_range_as_percent_of_ωB97M-V's_barrier": 9, "by_ωB97M-V_it_runs": "from the reactants' complex to saddle 2", "its_parts_by_ωB97M-V_kJ_per_mol": {"energy_in_a_vacuum": 59.2, "the_continuum": -1.9, "zero_point_energy": -5.6, "thermal_enthalpy": -0.7, "minus_T_times_entropy": 1.3}, "the_same_rise_by_the_structures'_B3LYP-D4_kJ_per_mol": 59.0}, "rates": [{"celsius": 25, "barrier_by_ωB97M-V_kJ_per_mol": 52.2, "log10_of_the_rate_per_second_with_1_mol_per_L_of_etchant": {"ωB97M-V": 3.6, "PBE0-D3(BJ)": 3.6, "r²SCAN-D4": 4.3, "LC-ωPBE-D3(BJ)": 3.6, "ωB97M-V in C-PCM": 4.1}}, {"celsius": 80, "barrier_by_ωB97M-V_kJ_per_mol": 52.5, "log10_of_the_rate_per_second_with_1_mol_per_L_of_etchant": {"ωB97M-V": 5.1, "PBE0-D3(BJ)": 5.0, "r²SCAN-D4": 5.6, "LC-ωPBE-D3(BJ)": 5.1, "ωB97M-V in C-PCM": 5.3}}], "another_path": {"mechanism": "binding first: the metal takes a new group, beside its waters or in place of one, and the bond breaks afterwards", "points": ["the reactants' complex", "saddle 1", "intermediate 1", {"point": "saddle 3", "what": "Between the two ends of its descents, H18 moves from O12 to O7 and H20 moves from O10 to O12.", "unstable_mode_per_cm": "1197i", "that_mode_mostly_changes": ["O12–H18", "O7–H18", "O12–H20", "O10–H20"], "free_energy_at_25_C_kJ_per_mol": {"ωB97M-V": -56.6, "PBE0-D3(BJ)": -53.2, "r²SCAN-D4": -86.1, "LC-ωPBE-D3(BJ)": -56.2, "ωB97M-V in C-PCM": -76.3}, "energy_without_thermal_terms_by_ωB97M-V_kJ_per_mol": -120.7, "centre": "In6", "centre's_charge": 1.58, "centre's_neighbours": [{"atoms": "In6–O5", "group": "OH(Sn), which leaves", "length_ang": 2.184, "bond_order": 0.35, "charge": -0.87, "hydrogen_bonds_accepted": 0}, {"atoms": "In6–O7", "group": "OH₂", "length_ang": 2.182, "bond_order": 0.38, "charge": -0.84, "hydrogen_bonds_accepted": 0, "angle_from_the_leaving_atom": 173}, {"atoms": "In6–O8", "group": "OH₂", "length_ang": 2.234, "bond_order": 0.3, "charge": -0.74, "hydrogen_bonds_accepted": 0, "angle_from_the_leaving_atom": 85}, {"atoms": "In6–O9", "group": "OH", "length_ang": 2.106, "bond_order": 0.49, "charge": -0.96, "hydrogen_bonds_accepted": 1, "angle_from_the_leaving_atom": 90}, {"atoms": "In6–O10", "group": "OH(O)", "length_ang": 2.29, "bond_order": 0.3, "charge": -0.49, "hydrogen_bonds_accepted": 0, "angle_from_the_leaving_atom": 92}, {"atoms": "In6–O13", "group": "OH₂", "length_ang": 2.235, "bond_order": 0.3, "charge": -0.74, "hydrogen_bonds_accepted": 0, "angle_from_the_leaving_atom": 90}], "other_changing_bonds": [{"atoms": "O7–H18", "length_ang": 1.206, "bond_order": 0.43}, {"atoms": "O10–H20", "length_ang": 1.193, "bond_order": 0.44}, {"atoms": "O12–H18", "length_ang": 1.221, "bond_order": 0.42}, {"atoms": "O12–H20", "length_ang": 1.234, "bond_order": 0.41}]}, {"point": "intermediate 2", "what": "an intermediate with the bond whole, and a new group other than water on the metal", "molecules": "InSnH₁₅O₁₂", "free_energy_at_25_C_kJ_per_mol": {"ωB97M-V": -90.9, "PBE0-D3(BJ)": -69.4, "r²SCAN-D4": -107.3, "LC-ωPBE-D3(BJ)": -79.5, "ωB97M-V in C-PCM": -102.0}, "energy_without_thermal_terms_by_ωB97M-V_kJ_per_mol": -170.4, "centre": "In6", "centre's_charge": 1.57, "centre's_neighbours": [{"atoms": "In6–O5", "group": "OH(Sn), which leaves", "length_ang": 2.185, "bond_order": 0.36, "charge": -0.88, "hydrogen_bonds_accepted": 0}, {"atoms": "In6–O7", "group": "OH₂", "length_ang": 2.257, "bond_order": 0.29, "charge": -0.75, "hydrogen_bonds_accepted": 0, "angle_from_the_leaving_atom": 86}, {"atoms": "In6–O8", "group": "OH₂", "length_ang": 2.298, "bond_order": 0.26, "charge": -0.71, "hydrogen_bonds_accepted": 0, "angle_from_the_leaving_atom": 172}, {"atoms": "In6–O9", "group": "OH", "length_ang": 2.065, "bond_order": 0.58, "charge": -1.0, "hydrogen_bonds_accepted": 0, "angle_from_the_leaving_atom": 102}, {"atoms": "In6–O10", "group": "O(O)", "length_ang": 2.171, "bond_order": 0.41, "charge": -0.56, "hydrogen_bonds_accepted": 1, "angle_from_the_leaving_atom": 90}, {"atoms": "In6–O13", "group": "OH₂", "length_ang": 2.31, "bond_order": 0.25, "charge": -0.74, "hydrogen_bonds_accepted": 0, "angle_from_the_leaving_atom": 92}]}, {"point": "saddle 4", "what": "Between the two ends of its descents, In6–O5 breaks.", "unstable_mode_per_cm": "91i", "that_mode_mostly_changes": ["O5–In6"], "free_energy_at_25_C_kJ_per_mol": {"ωB97M-V": -35.6, "PBE0-D3(BJ)": -27.3, "r²SCAN-D4": -53.4, "LC-ωPBE-D3(BJ)": -29.6, "ωB97M-V in C-PCM": -41.0}, "energy_without_thermal_terms_by_ωB97M-V_kJ_per_mol": -117.3, "centre": "In6", "centre's_charge": 1.59, "centre's_neighbours": [{"atoms": "In6–O5", "group": "OH(Sn), which leaves", "length_ang": 2.915, "bond_order": 0.09, "charge": -0.89, "hydrogen_bonds_accepted": 1}, {"atoms": "In6–O7", "group": "OH₂", "length_ang": 2.203, "bond_order": 0.33, "charge": -0.74, "hydrogen_bonds_accepted": 0, "angle_from_the_leaving_atom": 75}, {"atoms": "In6–O8", "group": "OH", "length_ang": 2.057, "bond_order": 0.6, "charge": -0.99, "hydrogen_bonds_accepted": 0, "angle_from_the_leaving_atom": 173}, {"atoms": "In6–O9", "group": "OH₂", "length_ang": 2.242, "bond_order": 0.31, "charge": -0.74, "hydrogen_bonds_accepted": 0, "angle_from_the_leaving_atom": 81}, {"atoms": "In6–O11", "group": "O(O)", "length_ang": 2.116, "bond_order": 0.49, "charge": -0.6, "hydrogen_bonds_accepted": 1, "angle_from_the_leaving_atom": 63}, {"atoms": "In6–O13", "group": "OH₂", "length_ang": 2.252, "bond_order": 0.3, "charge": -0.73, "hydrogen_bonds_accepted": 0, "angle_from_the_leaving_atom": 89}]}, "the products' complex"], "barrier_at_25_C_kJ_per_mol": {"ωB97M-V": 57.3, "PBE0-D3(BJ)": 53.4, "r²SCAN-D4": 53.9, "LC-ωPBE-D3(BJ)": 58.6, "ωB97M-V in C-PCM": 61.4}}, "net_reaction": {"about": "That bond's reaction with the neutral reagent, between separate molecules in the continuum with no explicit water, each at 1 mol/L but for water, which is pure. Against eight measured equilibria, ωB97M-V's net reactions are 28 kJ/mol (109%) too favourable for the four in which HF replaces a borate's OH, and 6 (47%) off on average for the rest.", "smiles": "OO + [OH][In]([OH])(<-[OH2])[O][Sn]([OH])([OH])[OH] >> O[O][In]([OH])([OH])<-[OH2] + [OH][Sn]([OH])([OH])[OH]", "free_energy_at_25_C_kJ_per_mol": {"ωB97M-V": 11.8, "PBE0-D3(BJ)": 13.7, "r²SCAN-D4": 10.5, "LC-ωPBE-D3(BJ)": 15.4, "CCSD(T)": 16.4, "ωB97M-V in C-PCM": 17.1}, "energy_without_thermal_terms_by_ωB97M-V_kJ_per_mol": 28.5}, "starts_in_the_search": 10636, "series": ["In(OH)₂(H₂O) bound to a metal through O, in which what changes is the group that leaves", "In(OH)₂(H₂O)–OSn(OH)₃ with each etchant"], "structures_ang": {"the separate cluster": ["O 2.135 0.627 2.503", "In 0.316 -0.018 1.835", "O -1.032 -0.760 3.182", "O 0.867 -1.789 0.595", "O -0.501 1.229 0.406", "Sn -0.664 0.874 -1.496", "O 0.386 2.025 -2.724", "O -2.467 1.193 -2.258", "O -0.155 -1.062 -1.714", "H 2.230 0.404 3.443", "H -1.922 -0.691 2.802", "H 0.567 -1.637 -0.353", "H 1.827 -1.939 0.563", "H 1.318 2.087 -2.452", "H -3.153 0.721 -1.757", "H 0.247 -1.264 -2.576"], "the reactants' complex": ["O -0.440 2.388 0.490", "Sn 1.321 1.321 0.606", "O 2.423 2.528 -0.614", "O 2.718 -0.198 0.549", "O 0.537 0.273 -1.083", "In -0.384 -1.647 -1.158", "O -2.071 -0.515 -2.193", "O -1.407 -1.565 0.661", "O -0.258 -3.116 -2.566", "O -2.642 1.269 -0.308", "O -3.096 0.486 0.815", "O 0.172 -0.032 1.988", "O 1.513 -2.373 -0.175", "O 1.932 2.109 2.390", "H -0.571 2.927 1.286", "H 1.973 3.377 -0.741", "H 3.190 -0.262 1.394", "H -2.857 -1.059 -2.365", "H -1.615 -2.431 1.042", "H 0.773 -0.569 2.529", "H -0.964 -2.998 -3.221", "H -1.783 1.704 0.027", "H 0.110 0.896 -1.692", "H -2.526 -0.338 0.761", "H -0.464 -0.689 1.533", "H 2.081 -2.879 -0.777", "H 2.059 -1.568 0.136", "H 2.632 2.762 2.234", "H -2.357 0.198 -1.548"], "saddle 1": ["O 0.108 2.443 -0.639", "Sn 0.950 1.440 1.217", "O 0.258 3.048 2.273", "O 1.802 0.385 2.745", "O 1.303 -0.174 -0.095", "In 0.169 -1.820 -0.940", "O -1.806 -2.839 -1.515", "O -0.608 -1.980 1.135", "O 1.379 -3.477 -0.870", "O -2.132 -0.048 -0.826", "O -1.698 0.880 -1.846", "O -0.936 0.573 1.413", "O -0.074 -0.857 -2.786", "O 2.664 2.328 0.541", "H -0.293 3.302 -0.427", "H 0.962 3.710 2.365", "H 1.694 0.863 3.581", "H -2.493 -2.156 -1.401", "H -0.815 -1.034 1.425", "H -1.744 0.323 0.028", "H 1.656 -3.713 -1.769", "H -1.440 -2.478 1.195", "H 2.099 0.002 -0.622", "H -0.598 1.915 -1.112", "H -2.067 -3.575 -0.936", "H -1.042 0.278 -2.358", "H 0.759 -0.428 -3.035", "H 3.393 2.098 1.138", "H -1.450 0.991 2.121"], "intermediate 1": ["O 3.870 1.281 -0.825", "Sn 2.260 0.614 0.249", "O 2.477 1.769 1.925", "O 1.019 2.056 -0.587", "O 0.475 -0.278 1.005", "In -1.458 -0.576 0.066", "O 1.819 -0.561 -1.586", "O -2.596 0.552 1.409", "O -0.523 -1.496 -1.556", "O -2.143 2.453 -0.316", "O -1.366 1.479 -1.052", "O -1.711 -2.513 1.244", "O -3.496 -1.021 -0.925", "O 3.324 -0.998 0.936", "H 4.423 1.850 -0.267", "H 3.032 1.308 2.573", "H 1.466 2.518 -1.313", "H 0.857 -0.965 -1.623", "H -2.105 0.663 2.238", "H -1.151 -3.239 0.919", "H -1.004 -1.329 -2.380", "H -2.414 1.898 0.484", "H 0.374 -0.051 1.943", "H -0.368 1.773 -0.892", "H -2.620 -2.860 1.230", "H -3.451 -1.095 -1.893", "H -4.164 -0.336 -0.748", "H 2.738 -1.593 1.428", "H 2.436 -1.305 -1.684"], "saddle 2": ["O -1.615 -2.786 1.477", "Sn -0.765 -1.671 -0.008", "O -0.279 -0.754 -1.802", "O -2.078 -0.087 0.214", "O 0.640 -0.663 1.111", "In 1.135 2.221 0.314", "O 1.247 4.258 0.123", "O 0.523 1.544 2.342", "O -2.411 -2.644 -1.363", "O 2.579 0.602 -1.903", "O 1.274 1.202 -1.738", "O 3.056 1.418 0.504", "O -1.010 2.180 -0.136", "O 0.431 -3.233 -0.541", "H -2.327 -2.306 1.926", "H 0.076 -1.395 -2.436", "H -2.532 -0.103 1.071", "H 0.619 0.371 -1.760", "H -0.374 1.820 2.593", "H 2.966 0.768 -0.982", "H -3.035 -3.182 -0.847", "H 0.471 0.562 2.080", "H 1.490 -1.126 1.158", "H -2.958 -1.995 -1.839", "H 3.051 0.722 1.180", "H -1.209 2.452 -1.047", "H -1.460 1.255 0.003", "H 0.324 -3.968 0.082", "H 2.169 4.540 0.223"], "the products' complex": ["O -0.368 1.822 3.406", "Sn -1.133 0.672 1.909", "O -0.300 1.824 0.400", "O -1.808 -0.758 3.197", "O -1.597 -0.766 0.282", "In 1.438 -0.622 -1.846", "O 1.750 -1.608 -0.037", "O 2.757 -0.348 -3.386", "O 0.786 -2.654 -2.768", "O -0.912 1.236 -2.147", "O -0.640 -0.181 -1.992", "O -2.927 1.606 1.624", "O 1.962 1.261 -0.727", "O 0.812 -0.334 1.910", "H -1.077 2.324 3.836", "H -0.359 2.763 0.636", "H -2.187 -1.512 2.721", "H 1.163 -0.879 1.079", "H 3.230 0.489 -3.254", "H -3.576 1.278 2.266", "H 1.507 -3.305 -2.822", "H -0.772 1.574 -1.219", "H -1.233 -0.542 -0.662", "H 0.449 -2.569 -3.676", "H -2.555 -0.893 0.188", "H 1.132 1.544 -0.216", "H 2.189 2.003 -1.310", "H 0.896 -0.924 2.677", "H 1.373 -2.501 -0.067"], "saddle 3": ["O 1.855 -1.634 -1.740", "Sn 2.427 -1.446 0.196", "O 2.283 -3.075 1.357", "O 2.644 0.451 0.862", "O 0.402 -1.116 0.659", "In -1.026 0.294 -0.202", "O -2.263 1.884 -1.042", "O 0.563 1.825 0.140", "O -2.559 -1.142 -0.056", "O -1.776 0.933 1.864", "O -2.752 -0.041 2.321", "O -3.007 2.841 1.043", "O -0.167 -0.088 -2.230", "O 4.431 -1.561 -0.159", "H 2.619 -1.626 -2.339", "H 3.146 -3.516 1.422", "H 3.542 0.788 0.714", "H -2.701 2.456 -0.074", "H 1.438 1.387 0.400", "H -2.431 1.889 1.576", "H -3.296 -0.902 -0.637", "H 0.743 2.363 -0.647", "H -0.048 -1.936 0.915", "H -2.878 -0.591 1.488", "H -1.747 2.515 -1.567", "H 0.631 -0.707 -2.140", "H -0.793 -0.525 -2.830", "H 4.683 -2.452 -0.448", "H -3.963 2.732 1.155"], "intermediate 2": ["O -4.016 -0.212 -0.132", "Sn -2.050 -0.743 -0.095", "O -1.611 -0.315 -2.072", "O -1.759 -0.675 1.948", "O 0.011 -1.306 -0.091", "In 1.712 0.060 -0.210", "O 0.628 1.013 -1.945", "O 3.303 1.716 -0.250", "O 3.061 -1.048 -1.314", "O 0.714 1.411 1.165", "O 0.456 0.754 2.439", "O -1.627 1.500 0.154", "O 2.564 -0.698 1.799", "O -2.621 -2.686 -0.293", "H -4.115 0.734 0.054", "H -2.341 0.168 -2.489", "H -2.532 -0.297 2.397", "H -0.256 0.529 -2.093", "H 2.962 2.597 -0.019", "H -0.687 1.592 0.549", "H 2.615 -1.840 -1.650", "H 3.746 1.823 -1.109", "H 0.164 -1.928 0.638", "H -0.384 0.220 2.278", "H 1.130 0.933 -2.772", "H 1.845 -0.342 2.382", "H 2.543 -1.664 1.897", "H -1.852 -3.251 -0.462", "H -1.603 1.955 -0.703"], "saddle 4": ["O -0.833 2.117 3.366", "Sn -0.994 0.782 1.832", "O -0.886 2.253 0.403", "O -2.719 0.179 2.668", "O -1.116 -0.586 0.312", "In 0.995 -0.198 -1.660", "O 2.015 -0.937 0.147", "O 2.482 -0.180 -3.081", "O 0.530 -2.351 -2.081", "O -1.207 1.755 -2.290", "O -0.968 0.322 -2.253", "O -0.663 -3.157 0.105", "O 1.416 1.831 -0.780", "O 0.763 -0.154 2.258", "H -0.050 2.678 3.252", "H -1.034 3.138 0.775", "H -3.109 -0.531 2.132", "H 1.556 -0.638 1.009", "H 2.888 0.699 -3.116", "H -0.923 -2.204 0.281", "H -0.035 -2.468 -2.862", "H -1.241 1.996 -1.331", "H -1.481 -0.228 -0.524", "H 0.039 -2.773 -1.306", "H -1.494 -3.644 0.004", "H 2.146 1.801 -0.140", "H 0.602 2.127 -0.270", "H 1.260 0.278 2.970", "H 2.060 -1.907 0.183"]}, "run_times": ["search by a learned potential (OrbMol-v2) plus a model of solvation (29 atoms): 922 s on 32 vCPUs (AMD EPYC).", "convergence of saddles, with the descents to their ends, by B3LYP-D4 in C-PCM water, in PySCF, 7 runs (29 atoms): 688 to 1,101 s each on 16 vCPUs (AMD EPYC).", "relaxation of the lowest candidates by B3LYP-D4 in C-PCM water, in PySCF, 9 runs (29 atoms): 53 to 703 s each on 16 vCPUs (AMD EPYC, Intel Xeon).", "search by a learned potential (OrbMol-v2) plus a model of solvation, 6 runs (11 to 29 atoms): 90 to 1,276 s each on 16 vCPUs (AMD EPYC, Intel Xeon).", "vibrations by B3LYP-D4 in C-PCM water, in PySCF, 11 runs (29 atoms): 713 to 1,418 s each on 32 vCPUs (AMD EPYC, Intel Xeon).", "def2-TZVPD single points in PySCF, in four functionals in SMD water, and in ωB97M-V also in C-PCM and a vacuum, 14 runs (29 atoms): 743 to 1,159 s each on 8 vCPUs (AMD EPYC, Intel Xeon).", "relaxation of the lowest candidates by B3LYP-D4 in C-PCM water, in PySCF (16 atoms): 409 s on 8 vCPUs (Intel Xeon).", "vibrations by B3LYP-D4 in C-PCM water, in PySCF (16 atoms): 333 s on 16 vCPUs (AMD EPYC).", "relaxation of the lowest candidates by B3LYP-D4 in C-PCM water, in PySCF, 4 runs (4 to 13 atoms): 19 to 131 s each on 4 vCPUs (AMD EPYC, Intel Xeon).", "vibrations by B3LYP-D4 in C-PCM water, in PySCF, 4 runs (4 to 13 atoms): 13 to 184 s each on 4 vCPUs (AMD EPYC, Intel Xeon).", "search by a learned potential (OrbMol-v2) plus a model of solvation, 2 runs (4 to 9 atoms): 60 to 143 s each on 4 vCPUs (AMD EPYC).", "def2-TZVPD single points in PySCF, in four functionals in SMD water, and in ωB97M-V also in C-PCM and a vacuum, 5 runs (4 to 16 atoms): 22 to 436 s each on 4 vCPUs (AMD EPYC, Intel Xeon)."]}